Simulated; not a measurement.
{"material": "Two layers of PtS₂, antiparallel, under a vertical pressure of 4 GPa", "series": ["Two layers of PtS₂, antiparallel: the vertical pressure changes"], "method": "Plane-wave PAW DFT in VASP, with static nuclei and a dipole correction, for a free-standing stack. It's relaxed in r²SCAN+rVV10 at 400 eV and 12×12 k-points, and again in each of rev-vdW-DF2, optB86b-vdW and LDA, on that method's own lattice. The lattice is the lone layer's. HSE06-D3(BJ) gives single points on the r²SCAN+rVV10 structures, at 350 eV and 9×9 k-points. Levels are generalised Kohn–Sham ones, on the mesh and the lines of symmetry, or for HSE06 on its mesh and at the main method's edges and valleys. Spin–orbit coupling is left out unless it's named, and starts with spin were tried in r²SCAN+rVV10. Each layer's type of structure is assumed, and it may never have been made in that form. The whole upper layer is shifted along the cell's long diagonal, and at each shift only its mean place in the plane is held. Each stacking keeps its symmetry, which in the hollows is threefold. Barriers and stresses are read from a Fourier series through those energies and slopes. The pressure is a constant force on the outermost atoms, whose work the energies include. Real bilayers switch by moving their walls, so the barrier gives no coercive field. The FFT grids are set by hand, so that compared runs share them, and VASP warns wherever one is under its accurate size.", "definitions": "In the eclipsed stacking the facing anions lie over each other, and the hollow ones are a third and two thirds of the cell's long diagonal from it. A stacking's letters are its planes' sites from the bottom, with capitals for the anions and a space between layers. Two layers are parallel if the sites run the same way from the first plane of each to its second. The binding energy is against the layers alone on the same lattice, per area of one interface, and a spacing is between the facing planes of atoms. The potential's step is the electrostatic potential in the vacuum above less that below, and so is positive where the dipole points up. An electron's vacuum level is that much higher below than above. The polarisation is the dipole per area, which is ε₀ times the step. The moved electrons are those that cross the middle of a gap as the layers are put together.", "known_errors": ["Against measurements, r²SCAN+rVV10's mean absolute error, as a share of their mean, is 16% for the steps of BN's and four dichalcogenides' parallel stacks of 2 to 6 layers (chiefly Wang et al., arXiv:2108.07659, and Cao et al., arXiv:2407.20303; 14 values, mostly too low; 18% in changes between like cases, with 13 of 16 the right way; mark met); 2.8% for a BN bilayer's steps up to 1.7 GPa (arXiv:2609.30491; 5 values, mostly too high; 13% in changes between like cases, with 10 of 10 the right way; mark met); 6% for the splittings at K between the layers of WSe₂ (2 values; 36% in changes between like cases, with 1 of 1 the right way; mark met); 7% for bilayers' shear modes (10 values, mostly too low; 29% in changes between like cases, with 4 of 4 the right way; mark met); 6% for their breathing modes (7 values, mostly too low; 48% in changes between like cases, with 5 of 5 the right way; mark met); 51% for a shear wall's width in WS₂ (Weston et al., arXiv:1911.12664, who don't define it; 1 value, too high; mark missed); 0.3% for hexagonal layers' lattice constants, against their bulk crystals' (11 values, mostly too high; 2.2% in changes between like cases, with 53 of 53 the right way; mark met); 1.6% for the distances between layers' middles, against their bulk crystals' (13 values, mostly too high; 3.4% in changes between like cases, with 67 of 67 the right way; mark met). The marks are our own, and were set beforehand.", "Barriers and binding energies weren't checked against measurements. In an early sample of these bilayers, the bridge's energy differs from the RPA's by 6% (40 cases, and 30% at worst) in r²SCAN+rVV10, and by 77% (40 cases, mostly above, and 124% at worst) in HSE06-D3(BJ). Neither the RPA nor HSE06-D3(BJ) has its own spacings, on which that energy depends steeply.", "The LDA has no long-range dispersion. Its binding energies in an early sample of bilayers differ from r²SCAN+rVV10's by 34% (144 cases, mostly below, and 50% at worst).", "In an early sample, Quantum ESPRESSO differs from VASP by 7% (47 cases, mostly below, and at worst −9.9 against +1.9 mV) in the step, and 11% (56 cases, mostly below, and 18% at worst) in the bridge's energy. Each such percentage is the sum of the differences' sizes over the sum of the values'. A later case can differ by more than the sample's worst.", "A Janus layer's own step differs between the codes through Quantum ESPRESSO's potentials, which were made for PBE. In one MoSSe layer its step is 11% under VASP's with PseudoDojo's and 5% over with SG15's, while harder potentials move VASP's by under 2%.", "Band edges and gaps weren't checked against measurements. These methods' gaps, HSE06's included, are usually under a free layer's quasiparticle gap."], "layers_from_the_bottom": [{"layer": "PtS₂", "structure": "octahedral (T)", "r²SCAN+rVV10": {"own_lattice_constant_A": 3.527, "strain_percent": 0.0, "size_of_its_own_step_V": 0.0}}], "symmetry": "The two hollow stackings are each other's mirror images, with the same energy and opposite dipoles. So only the first is listed, and the bridge and the eclipsed stacking have no vertical dipole.", "lattice_constant_A": {"r²SCAN+rVV10": 3.527, "rev-vdW-DF2": 3.547, "optB86b-vdW": 3.544, "LDA": 3.519}, "stackings": {"first hollow": {"sites": "AbC AcB", "spacing_A": {"r²SCAN+rVV10": 2.546, "rev-vdW-DF2": 2.448, "optB86b-vdW": 2.454, "LDA": 2.348}, "potential's_step_mV": {"r²SCAN+rVV10": 160.2, "rev-vdW-DF2": 156.6, "optB86b-vdW": 155.9, "LDA": 181.8, "HSE06-D3(BJ)": 163.7}, "upward_force_left_on_the_upper_layer_eV_per_A_per_cell": {"HSE06-D3(BJ)": -0.178}, "electrons_moved_up_1e12_per_cm2": {"r²SCAN+rVV10": [-6.76]}, "rise_of_the_mean_potential_at_the_atoms_between_the_layers_mV": {"r²SCAN+rVV10": 148.3, "rev-vdW-DF2": 143.2, "rev-vdW-DF2 with spin–orbit coupling": 147.2, "optB86b-vdW": 142.6, "LDA": 167.7, "HSE06": 153.2}, "shear_mode_of_rigid_layers_per_cm": {"r²SCAN+rVV10": 28.8, "rev-vdW-DF2": 29.7, "optB86b-vdW": 29.5, "LDA": 31.0}, "breathing_mode_of_rigid_layers_per_cm": {"r²SCAN+rVV10": 48.4, "rev-vdW-DF2": 50.2, "optB86b-vdW": 49.9, "LDA": 53.7}, "gap_eV": {"r²SCAN+rVV10": 1.118, "rev-vdW-DF2": 0.852, "rev-vdW-DF2 with spin–orbit coupling": 0.855, "optB86b-vdW": 0.873, "LDA": 0.775, "HSE06": 1.654}, "valence_and_conduction_edges_against_the_vacuum_above_eV": {"r²SCAN+rVV10": [-5.835, -4.717], "rev-vdW-DF2": [-5.744, -4.892], "rev-vdW-DF2 with spin–orbit coupling": [-5.728, -4.872], "optB86b-vdW": [-5.704, -4.831], "LDA": [-5.613, -4.838], "HSE06": [-6.105, -4.452]}, "their_places": {"r²SCAN+rVV10": ["0.23 of the way from Γ to K, with 55% and 45% on the layers from the bottom", "0.50 of the way from Γ to M, with 40% and 60% on the layers from the bottom"], "rev-vdW-DF2 with spin–orbit coupling": ["0.23 of the way from Γ to K, with 57% and 43% on the layers from the bottom", "0.50 of the way from Γ to M, with 36% and 64% on the layers from the bottom"], "HSE06": ["0.23 of the way from Γ to K, with 54% and 46% on the layers from the bottom", "0.50 of the way from Γ to M, with 40% and 60% on the layers from the bottom"]}}, "bridge": {"sites": "midway between the hollows", "energy_over_the_first_hollow_meV_per_cell": {"r²SCAN+rVV10": 53.94, "LDA": 61.38, "HSE06-D3(BJ)": 67.19}, "spacing_A": {"r²SCAN+rVV10": 2.647, "LDA": 2.446}, "upward_force_left_on_the_upper_layer_eV_per_A_per_cell": {"HSE06-D3(BJ)": -0.16}}, "eclipsed": {"sites": "AbC CbA", "energy_over_the_first_hollow_meV_per_cell": {"r²SCAN+rVV10": 304.52, "rev-vdW-DF2": 326.73, "optB86b-vdW": 324.27, "LDA": 350.64, "HSE06-D3(BJ)": 384.16}, "spacing_A": {"r²SCAN+rVV10": 3.292, "rev-vdW-DF2": 3.231, "optB86b-vdW": 3.232, "LDA": 3.191}, "upward_force_left_on_the_upper_layer_eV_per_A_per_cell": {"HSE06-D3(BJ)": -0.129}}}, "sliding_between_the_hollows": {"change_in_the_step_from_the_first_to_the_second_mV": {"r²SCAN+rVV10": -320.4, "rev-vdW-DF2": -313.3, "optB86b-vdW": -311.8, "LDA": -363.6, "HSE06-D3(BJ)": -327.5}, "half_the_change_in_polarisation_pC_per_m": {"r²SCAN+rVV10": 1.418, "rev-vdW-DF2": 1.387, "optB86b-vdW": 1.38, "LDA": 1.61, "HSE06-D3(BJ)": 1.45}, "methods_agree_on_that_change's_sign": "yes", "barrier_from_the_lower_hollow_meV_per_cell": {"r²SCAN+rVV10": 53.94, "LDA": 61.38}, "barrier_from_the_lower_hollow_meV_per_A2": {"r²SCAN+rVV10": 5.006, "LDA": 5.725}, "largest_shear_stress_out_of_the_lower_hollow_MPa": {"r²SCAN+rVV10": 1227.0, "rev-vdW-DF2": 1286.0, "optB86b-vdW": 1275.0, "LDA": 1401.0}}, "lone_wall_between_opposite_domains": {"model": "These are worked out from each method's sliding curve and the layer's stiffness, by the continuum Frenkel–Kontorova model of two flat sheets that share the strain, and not from a cell with a wall in it. A shear wall runs along the slip, and a tensile one across it. The width is the slip over its steepest gradient.", "layer's_C11_and_C12_N_per_m": {"r²SCAN+rVV10": [96.4, 26.7], "rev-vdW-DF2": [86.3, 23.8], "optB86b-vdW": [86.7, 24.2], "LDA": [89.9, 24.9]}, "shear_wall's_energy_eV_per_nm": {"r²SCAN+rVV10": 1.405, "rev-vdW-DF2": 1.374, "optB86b-vdW": 1.367, "LDA": 1.444}, "shear_wall's_width_nm": {"r²SCAN+rVV10": 2.12, "rev-vdW-DF2": 1.97, "optB86b-vdW": 1.98, "LDA": 1.91}, "tensile_wall's_energy_eV_per_nm": {"r²SCAN+rVV10": 2.337, "rev-vdW-DF2": 2.283, "optB86b-vdW": 2.277, "LDA": 2.401}, "tensile_wall's_width_nm": {"r²SCAN+rVV10": 3.53, "rev-vdW-DF2": 3.27, "optB86b-vdW": 3.29, "LDA": 3.18}}, "r²SCAN+rVV10_along_the_long_diagonal": {"shift_from_the_eclipsed_stacking_A": [0.0, 1.018, 2.036, 2.546, 3.055], "energy_meV_per_cell": [304.52, 186.65, 0.0, 30.1, 53.94], "spacing_A": [3.292, 2.963, 2.546, 2.599, 2.647], "potential's_step_mV": [0.0, 34.3, 160.2, 109.8, 0.0]}, "r²SCAN+rVV10_structure_in_the_first_hollow": {"cell_A": [[3.0547, -1.7636, 0.0], [3.0547, 1.7636, 0.0], [0.0, 0.0, 23.0]], "fractional_positions": {"S": "0.0000 0.0000 0.3378; 0.6667 0.6667 0.4445; 0.0000 0.0000 0.5552; 0.3333 0.3333 0.6623", "Pt": "0.3333 0.3333 0.3914; 0.6667 0.6667 0.6088"}}, "run_times": ["r²SCAN+rVV10 relaxation in VASP, 7 runs (3 to 6 atoms): 50 to 724 s each on 8 vCPUs (AMD EPYC, Intel Xeon).", "r²SCAN+rVV10 relaxation in VASP, 4 runs (6 atoms): 458 to 779 s each on 16 vCPUs (AMD EPYC).", "r²SCAN+rVV10 single point and bands in VASP (6 atoms): 130 s on 16 vCPUs (AMD EPYC).", "r²SCAN+rVV10 single points in VASP (6 atoms): 445 s on 8 vCPUs (Intel Xeon).", "rev-vdW-DF2 relaxation in VASP, 9 runs (3 to 6 atoms): 31 to 588 s each on 8 vCPUs (AMD EPYC, Intel Xeon).", "rev-vdW-DF2 single point and bands in VASP (6 atoms): 113 s on 8 vCPUs (AMD EPYC).", "rev-vdW-DF2 single point and bands with spin–orbit coupling in VASP (6 atoms): 317 s on 16 vCPUs (AMD EPYC).", "rev-vdW-DF2 single points in VASP (6 atoms): 310 s on 8 vCPUs (AMD EPYC).", "optB86b-vdW relaxation in VASP, 9 runs (3 to 6 atoms): 22 to 339 s each on 8 vCPUs (AMD EPYC).", "optB86b-vdW single point and bands in VASP (6 atoms): 103 s on 8 vCPUs (Intel Xeon).", "optB86b-vdW single points in VASP (6 atoms): 249 s on 8 vCPUs (AMD EPYC).", "LDA relaxation in VASP, 9 runs (3 to 6 atoms): 10 to 504 s each on 8 vCPUs (AMD EPYC, Intel Xeon).", "LDA single point and bands in VASP (6 atoms): 140 s on 8 vCPUs (AMD EPYC).", "LDA single points in VASP (6 atoms): 135 s on 8 vCPUs (Intel Xeon).", "HSE06-D3(BJ) single point in VASP, 3 runs (6 atoms): 346 to 1,076 s each on 32 vCPUs (AMD EPYC, Intel Xeon).", "r²SCAN+rVV10 single points with spin in VASP (6 atoms): 450 s on 8 vCPUs (Intel Xeon).", "r²SCAN+rVV10 single points of the layers, together and alone, in VASP (6 atoms): 155 s on 8 vCPUs (AMD EPYC)."]}